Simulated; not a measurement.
{"series": "Binding of C₇H₅O₂⁻, to give M(II) with 1 × benzoate, at a net charge of +1", "what_changes": "the element M", "about": "These values are gathered from the members' own records, and the series may have further members that aren't given here. A pair of members is compared in the methods that have both. The methods disagree on it if two put it in opposite orders, each by more than any stated margin, and it's otherwise too close to tell if one is within that margin. Signs are counted likewise. A percentage is null where the mean size is within the margin. Agreement between methods doesn't show that they're right.", "quantities": [{"quantity": "log₁₀ K of binding, with 12 outer waters", "methods_and_checks": ["Single points in def2-TZVPD and SMD water, with any CCSD(T) in a local approximation (DLPNO) and near its basis limit, on B3LYP-D4's structures and vibrations of the lowest forms that a learned potential proposed, at 25 °C. Any CCSD(T) has ωB97M-V's outer waters. All methods share their arrangements, which scatter by about 6 kJ/mol a solute, so small differences between members may be chance. Against 553 binding constants that were measured, or follow from measured constants, ωB97M-V's values with 12 outer waters were 2.5 powers of ten off on average (50% of their mean size), with a mean error of +1.8. The other methods' average misses were: PBE0-D3(BJ) 3.3, r²SCAN-D4 2.9, CCSD(T) 2.5 (on 131). Between like-charged cases that differ only in the ion or the ligand, the 2741 changes were off by 67% of their measured mean size, and 92% of the 1754 of a power of ten or more had the right sign. Within one oxidation state, the 2708 changes were off by 67% of their measured mean size, and 92% of the 1736 of a power of ten or more had the right sign. The check of ωB97M-V, whose marks were 2 powers of ten, 50% and 85%, was missed."], "members": [{"member": "Co", "note": "[Co(H₂O)₆]²⁺ + C₇H₅O₂⁻ ⇌ [Co(C₇H₅O₂)(H₂O)₅]⁺ + H₂O.", "ωB97M-V": 4.9, "PBE0-D3(BJ)": 5.3, "r²SCAN-D4": 5.3}, {"member": "Ni", "note": "[Ni(H₂O)₆]²⁺ + C₇H₅O₂⁻ ⇌ [Ni(C₇H₅O₂)(H₂O)₅]⁺ + H₂O.", "ωB97M-V": 4.7, "PBE0-D3(BJ)": 4.7, "r²SCAN-D4": 4.7}, {"member": "Cu", "note": "[Cu(H₂O)₆]²⁺ + C₇H₅O₂⁻ ⇌ [Cu(C₇H₅O₂)(H₂O)₅]⁺ + H₂O.", "ωB97M-V": 6.4, "PBE0-D3(BJ)": 6.9, "r²SCAN-D4": 6.9}, {"member": "Zn", "note": "[Zn(H₂O)₆]²⁺ + C₇H₅O₂⁻ ⇌ [Zn(C₇H₅O₂)(H₂O)₅]⁺ + H₂O.", "ωB97M-V": 4.5, "PBE0-D3(BJ)": 4.5, "r²SCAN-D4": 4.2}], "agreement": {"margin": 0.5, "all methods": {"on_each_member's_sign": {"agree": 4, "disagree": 0}, "on_each_pair's_order": {"agree": 3, "disagree": 0, "too_close_to_tell": 3}}, "PBE0-D3(BJ) against ωB97M-V": {"on_each_member's_sign": {"agree": 4, "disagree": 0}, "on_each_pair's_order": {"agree": 3, "disagree": 0, "too_close_to_tell": 3}, "mean_difference": 0.225, "mean_absolute_difference_as_percent_of_the_mean_size": 4.4, "mean_absolute_difference_in_changes_between_members_as_percent_of_their_mean_size": 32.2}, "r²SCAN-D4 against ωB97M-V": {"on_each_member's_sign": {"agree": 4, "disagree": 0}, "on_each_pair's_order": {"agree": 3, "disagree": 0, "too_close_to_tell": 3}, "mean_difference": 0.15, "mean_absolute_difference_as_percent_of_the_mean_size": 5.9, "mean_absolute_difference_in_changes_between_members_as_percent_of_their_mean_size": 47.5}}}, {"quantity": "log₁₀ K of binding, with no outer waters", "methods_and_checks": ["Single points in def2-TZVPD and SMD water, with any CCSD(T) in a local approximation (DLPNO) and near its basis limit, on B3LYP-D4's structures and vibrations of the lowest forms that a learned potential proposed, at 25 °C. Each species' form was chosen by ωB97M-V, allowing for outer waters, and so needn't be its lowest without them, or in another method. Against 553 binding constants that were measured, or follow from measured constants, ωB97M-V's values with no outer waters were 9.3 powers of ten off on average (185% of their mean size), with a mean error of +9.3. The other methods' average misses were: PBE0-D3(BJ) 10.0, r²SCAN-D4 10.1, LC-ωPBE-D3(BJ) 10.4, CCSD(T) 9.1 (on 188). Between like-charged cases that differ only in the ion or the ligand, the 2741 changes were off by 121% of their measured mean size, and 93% of the 1754 of a power of ten or more had the right sign. Within one oxidation state, the 2708 changes were off by 120% of their measured mean size, and 93% of the 1736 of a power of ten or more had the right sign. The check of ωB97M-V, whose marks were 2 powers of ten, 50% and 85%, was missed."], "members": [{"member": "Co", "note": "[Co(H₂O)₆]²⁺ + C₇H₅O₂⁻ ⇌ [Co(C₇H₅O₂)(H₂O)₅]⁺ + H₂O.", "ωB97M-V": 6.4, "PBE0-D3(BJ)": 6.6, "r²SCAN-D4": 7.3, "LC-ωPBE-D3(BJ)": 6.2}, {"member": "Ni", "note": "[Ni(H₂O)₆]²⁺ + C₇H₅O₂⁻ ⇌ [Ni(C₇H₅O₂)(H₂O)₅]⁺ + H₂O.", "ωB97M-V": 7.9, "PBE0-D3(BJ)": 8.5, "r²SCAN-D4": 9.0, "LC-ωPBE-D3(BJ)": 8.1}, {"member": "Cu", "note": "[Cu(H₂O)₆]²⁺ + C₇H₅O₂⁻ ⇌ [Cu(C₇H₅O₂)(H₂O)₅]⁺ + H₂O.", "ωB97M-V": 9.1, "PBE0-D3(BJ)": 10.0, "r²SCAN-D4": 11.1, "LC-ωPBE-D3(BJ)": 9.6}, {"member": "Zn", "note": "[Zn(H₂O)₆]²⁺ + C₇H₅O₂⁻ ⇌ [Zn(C₇H₅O₂)(H₂O)₅]⁺ + H₂O.", "ωB97M-V": 6.1, "PBE0-D3(BJ)": 6.6, "r²SCAN-D4": 7.0, "LC-ωPBE-D3(BJ)": 6.2}], "agreement": {"margin": 0.5, "all methods": {"on_each_member's_sign": {"agree": 4, "disagree": 0}, "on_each_pair's_order": {"agree": 5, "disagree": 0, "too_close_to_tell": 1}}, "PBE0-D3(BJ) against ωB97M-V": {"on_each_member's_sign": {"agree": 4, "disagree": 0}, "on_each_pair's_order": {"agree": 5, "disagree": 0, "too_close_to_tell": 1}, "mean_difference": 0.55, "mean_absolute_difference_as_percent_of_the_mean_size": 7.5, "mean_absolute_difference_in_changes_between_members_as_percent_of_their_mean_size": 21.0}, "r²SCAN-D4 against ωB97M-V": {"on_each_member's_sign": {"agree": 4, "disagree": 0}, "on_each_pair's_order": {"agree": 5, "disagree": 0, "too_close_to_tell": 1}, "mean_difference": 1.22, "mean_absolute_difference_as_percent_of_the_mean_size": 16.6, "mean_absolute_difference_in_changes_between_members_as_percent_of_their_mean_size": 33.3}, "LC-ωPBE-D3(BJ) against ωB97M-V": {"on_each_member's_sign": {"agree": 4, "disagree": 0}, "on_each_pair's_order": {"agree": 5, "disagree": 0, "too_close_to_tell": 1}, "mean_difference": 0.15, "mean_absolute_difference_as_percent_of_the_mean_size": 3.4, "mean_absolute_difference_in_changes_between_members_as_percent_of_their_mean_size": 21.0}}}, {"quantity": "the product's shortest bond from the centre to that ligand, in Å", "methods_and_checks": ["B3LYP-D4 in C-PCM water, with no outer waters. Each species' form was chosen by ωB97M-V, allowing for outer waters, and so needn't be its lowest without them, or in another method."], "members": [{"member": "Co", "note": "In [Co(C₇H₅O₂)(H₂O)₅]⁺.", "B3LYP-D4": 2.058}, {"member": "Ni", "note": "In [Ni(C₇H₅O₂)(H₂O)₅]⁺.", "B3LYP-D4": 2.029}, {"member": "Cu", "note": "In [Cu(C₇H₅O₂)(H₂O)₅]⁺.", "B3LYP-D4": 1.954}, {"member": "Zn", "note": "In [Zn(C₇H₅O₂)(H₂O)₅]⁺.", "B3LYP-D4": 2.044}]}]}